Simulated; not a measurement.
{"series": "Y at the interfaces of Cu (fcc)", "what_changes": "the other material or the faces that meet", "about": "These values are gathered from the members' own records, and the series may have further members that aren't given here. A pair of members is compared in the methods that have both. The methods disagree on it if two put it in opposite orders, each by more than any stated margin, and it's otherwise too close to tell if one is within that margin. Signs are counted likewise. A percentage is null where the mean size is within the margin. Agreement between methods doesn't show that they're right.", "quantities": [{"quantity": "segregation energy, in eV: the guest's lowest form at the interface less its lowest in the bulk, so negative where it's bound", "methods_and_checks": ["r²SCAN relaxations, from a learned potential's search, with the other methods as single points on those structures, scaled to their own lattices. They're at 0 K, with one guest in a small periodic cell. In our tests on 6 cases at interfaces, twice the area moved the lowest segregation energy by 0.04 eV on average (8% of the mean size, and at most 0.11 eV), and the change in the work of separation by 0.07 eV on average (8% of the mean size, and at most 0.18 eV). Harder searches on other potentials found a form over 0.05 eV lower, in the bulk or at the interface, in none of 20 random cases, and on the faces in 4 of 20. None of those tests had a compound wire or SiO2. Too few measurements could be compared to pass or fail our segregation energies at interfaces. Against the only one, a loosely measured enthalpy at Al's interface with Al₂O₃, r²SCAN bound the guest too weakly, by 57% of the measured size."], "members": [{"member": "coincidence interface of Cu(111) with Al-terminated α-Al2O3(0001)", "note": "A form at the interface that relaxed about 0.3 eV lower isn't counted, since in it the materials mixed.", "r²SCAN": -3.45, "PBEsol": -3.38, "RPBE": -2.97}, {"member": "coincidence interface of Cu(111) with N-terminated TiN(111)", "note": "A form that counts at the interface moves three or more of the host's atoms by over 0.6 Å in this narrow cell, so its energy may depend on the coverage. In its lowest form at the interface the two sides have sheared by 0.5 Å, which one atom couldn't do to a wide interface, so its energy depends on the cell's coverage.", "r²SCAN": -2.36, "PBEsol": -2.38, "RPBE": -2.48}, {"member": "coincidence interface of Cu(111) with β-Si3N4(0001)", "r²SCAN": -2.43, "PBEsol": -2.12, "RPBE": -2.27}, {"member": "coincidence interface of Cu(111) with Ru(0001)", "r²SCAN": -0.87, "PBEsol": -0.82, "RPBE": -0.81}, {"member": "coincidence interface of Cu(111) with bcc Ta(110)", "r²SCAN": -0.52, "PBEsol": -0.53, "RPBE": -0.64}, {"member": "coincidence interface of Cu(111) with Ta-terminated trigonal Ta2N(0001)", "r²SCAN": -0.29, "PBEsol": -0.31, "RPBE": -0.48}, {"member": "coincidence interface of Cu(111) with O-terminated α-quartz SiO2(0001)", "note": "A form that counts at the interface moves three or more of the host's atoms by over 0.6 Å in this narrow cell, so its energy may depend on the coverage. ", "r²SCAN": -5.37, "PBEsol": -5.13, "RPBE": -4.68}], "agreement": {"margin": 0.05, "all methods": {"on_each_member's_sign": {"agree": 7, "disagree": 0}, "on_each_pair's_order": {"agree": 20, "disagree": 1}}, "PBEsol against r²SCAN": {"on_each_member's_sign": {"agree": 7, "disagree": 0}, "on_each_pair's_order": {"agree": 20, "disagree": 1}, "mean_difference": 0.0886, "mean_absolute_difference_as_percent_of_the_mean_size": 4.7, "mean_absolute_difference_in_changes_between_members_as_percent_of_their_mean_size": 7.0}, "RPBE against r²SCAN": {"on_each_member's_sign": {"agree": 7, "disagree": 0}, "on_each_pair's_order": {"agree": 20, "disagree": 1}, "mean_difference": 0.137, "mean_absolute_difference_as_percent_of_the_mean_size": 11.9, "mean_absolute_difference_in_changes_between_members_as_percent_of_their_mean_size": 18.2}}}, {"quantity": "change in the ideal work of separation, in eV for each guest, when the interface is parted into two free faces, with the guest on the face of the wire", "methods_and_checks": ["r²SCAN relaxations, from a learned potential's search, with the other methods as single points on those structures, scaled to their own lattices. They're at 0 K, with one guest in a small periodic cell. In our tests on 6 cases at interfaces, twice the area moved the lowest segregation energy by 0.04 eV on average (8% of the mean size, and at most 0.11 eV), and the change in the work of separation by 0.07 eV on average (8% of the mean size, and at most 0.18 eV). Harder searches on other potentials found a form over 0.05 eV lower, in the bulk or at the interface, in none of 20 random cases, and on the faces in 4 of 20. None of those tests had a compound wire or SiO2. This sort missed its lab check, of the sign of a guest's effect on adhesion. With the guest in the lowest form that counted on either face, r²SCAN (in some cases r²SCAN+rVV10) had the right sign in 12 of 13 cases where it lowers a measured adhesion, and in 6 of 11 where it raises one (3 of 11 before we found values on oxides' faces unsound, and stopped counting them). With the guest kept on the wire's face those were 9 of 13 and 9 of 11. Most of the measurements are loose, and a bare face can be far more reactive than a real one."], "members": [{"member": "coincidence interface of Cu(111) with Al-terminated α-Al2O3(0001)", "note": "A form at the interface that relaxed about 0.3 eV lower isn't counted, since in it the materials mixed. Relaxed again without the guest, the host of the form on the Cu ends in another form, 0.40 eV below the clean parted cell in r²SCAN. The guest's energies there count from that host. If it takes that form only once the guest has gone, they're too high by as much. So its faces are metastable, and the value of a guest that disturbs them is unsure by up to about 0.6 eV."}, {"member": "coincidence interface of Cu(111) with N-terminated TiN(111)", "note": "A form that counts at the interface moves three or more of the host's atoms by over 0.6 Å in this narrow cell, so its energy may depend on the coverage. In its lowest form at the interface the two sides have sheared by 0.5 Å, which one atom couldn't do to a wide interface, so its energy depends on the cell's coverage. ", "r²SCAN": 0.63, "PBEsol": 0.73, "RPBE": 1.33}, {"member": "coincidence interface of Cu(111) with β-Si3N4(0001)", "note": "In r²SCAN, on the faces, the final single point has forces of up to 0.30 eV/Å, so the form may lie somewhat lower. The clean Cu parts more easily within itself, so this isn't where the joint would break, and its own atoms may also gain by staying on the other face. So its faces are metastable, and the value of a guest that disturbs them is unsure by up to about 0.7 eV. The bare Si3N4 is rough and soft. ", "r²SCAN": -0.22, "PBEsol": -0.48, "RPBE": 0.33}, {"member": "coincidence interface of Cu(111) with Ru(0001)", "note": "The clean Cu parts more easily within itself, so this isn't where the joint would break, and its own atoms may also gain by staying on the other face.", "r²SCAN": -0.83, "PBEsol": -0.82, "RPBE": -0.32}, {"member": "coincidence interface of Cu(111) with bcc Ta(110)", "note": "The clean Cu parts more easily within itself, so this isn't where the joint would break, and its own atoms may also gain by staying on the other face.", "r²SCAN": -1.19, "PBEsol": -1.11, "RPBE": -0.48}, {"member": "coincidence interface of Cu(111) with Ta-terminated trigonal Ta2N(0001)", "note": "The clean Cu parts more easily within itself, so this isn't where the joint would break, and its own atoms may also gain by staying on the other face.", "r²SCAN": -1.4, "PBEsol": -1.3, "RPBE": -0.62}, {"member": "coincidence interface of Cu(111) with O-terminated α-quartz SiO2(0001)", "note": "A form that counts at the interface moves three or more of the host's atoms by over 0.6 Å in this narrow cell, so its energy may depend on the coverage. The clean Cu parts more easily within itself, so this isn't where the joint would break, and its own atoms may also gain by staying on the other face. The bare oxygen-rich face is far more reactive than a real one, and the lowest way of pairing its oxygens wasn't searched for.", "r²SCAN": 3.26, "PBEsol": 3.11, "RPBE": 3.2}]}, {"quantity": "change in the ideal work of separation, in eV for each guest, when the interface is parted into two free faces, with the guest on the face of the other material", "methods_and_checks": ["r²SCAN relaxations, from a learned potential's search, with the other methods as single points on those structures, scaled to their own lattices. They're at 0 K, with one guest in a small periodic cell. In our tests on 6 cases at interfaces, twice the area moved the lowest segregation energy by 0.04 eV on average (8% of the mean size, and at most 0.11 eV), and the change in the work of separation by 0.07 eV on average (8% of the mean size, and at most 0.18 eV). Harder searches on other potentials found a form over 0.05 eV lower, in the bulk or at the interface, in none of 20 random cases, and on the faces in 4 of 20. None of those tests had a compound wire or SiO2. This sort missed its lab check, of the sign of a guest's effect on adhesion. With the guest in the lowest form that counted on either face, r²SCAN (in some cases r²SCAN+rVV10) had the right sign in 12 of 13 cases where it lowers a measured adhesion, and in 6 of 11 where it raises one (3 of 11 before we found values on oxides' faces unsound, and stopped counting them). With the guest kept on the wire's face those were 9 of 13 and 9 of 11. Most of the measurements are loose, and a bare face can be far more reactive than a real one."], "members": [{"member": "coincidence interface of Cu(111) with N-terminated TiN(111)", "note": "A form that counts at the interface moves three or more of the host's atoms by over 0.6 Å in this narrow cell, so its energy may depend on the coverage. In its lowest form at the interface the two sides have sheared by 0.5 Å, which one atom couldn't do to a wide interface, so its energy depends on the cell's coverage. ", "r²SCAN": -3.26, "RPBE": -1.99}, {"member": "coincidence interface of Cu(111) with β-Si3N4(0001)", "note": "In r²SCAN, on the faces, the final single point has forces of up to 0.30 eV/Å, so the form may lie somewhat lower. The clean Cu parts more easily within itself, so this isn't where the joint would break, and its own atoms may also gain by staying on the other face. So its faces are metastable, and the value of a guest that disturbs them is unsure by up to about 0.7 eV. The bare Si3N4 is rough and soft. ", "r²SCAN": -1.51, "PBEsol": -1.49, "RPBE": -0.67}, {"member": "coincidence interface of Cu(111) with Ru(0001)", "note": "The clean Cu parts more easily within itself, so this isn't where the joint would break, and its own atoms may also gain by staying on the other face.", "r²SCAN": -1.42, "PBEsol": -1.36, "RPBE": -0.94}, {"member": "coincidence interface of Cu(111) with bcc Ta(110)", "note": "The clean Cu parts more easily within itself, so this isn't where the joint would break, and its own atoms may also gain by staying on the other face.", "r²SCAN": -0.72, "PBEsol": -0.5}, {"member": "coincidence interface of Cu(111) with Ta-terminated trigonal Ta2N(0001)", "note": "The clean Cu parts more easily within itself, so this isn't where the joint would break, and its own atoms may also gain by staying on the other face.", "r²SCAN": -1.4, "PBEsol": -1.09}]}]}